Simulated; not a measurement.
{"formula": "KCdCo2Cl8", "space_group": "P-1", "property": "band gap", "method": {"name": "HSE06, without phonons or spin–orbit coupling", "program": "dft", "known_error": "In our tests on 44 magnetic insulators of 3d metals, HSE06 missed the measured gap, mostly an edge of absorption, by 0.7 eV on average, and was usually too wide."}, "notes": ["Whether the gap is direct is judged in the zone of the magnetic cell, which is twice as large as the crystal's primitive cell and folds its bands.", "HSE06 can hold up moments and open a false gap in a compound that is really a metal, as many with one d electron or a mixed valence are.", "The remaining notes are on the crystal's structure and ground state.", "r²SCAN+U+rVV10 can choose the wrong magnetic order, or give one to a crystal that really has none."], "caution": "The crystal's structure or ground state is in some doubt; see the notes after the results.", "values": {"band_gap_eV": 0.35, "gap_type": "indirect", "least_direct_gap_eV": 0.42, "sizes_of_the_largest_moments_within_atomic_spheres_μB": {"Co": 2.72, "Cl": 0.21}}, "structure": {"cell": {"a": 6.207, "b": 6.309, "c": 9.366, "alpha": 71.87, "beta": 73.12, "gamma": 60.63}, "sites": [["K", "1a", 0, 0, 0], ["Cd", "1h", 0.5, 0.5, 0.5], ["Co", "2i", 0.2485, 0.2411, 0.253], ["Cl", "2i", 0.1151, 0.7858, 0.6764], ["Cl", "2i", 0.2062, 0.5748, 0.319], ["Cl", "2i", 0.3453, 0.2971, 0.0026], ["Cl", "2i", 0.4313, 0.115, 0.6643]], "relaxed_in": "r²SCAN+U+rVV10 (U = 2.3 eV on Co)", "starting_structure": "a calculated one from the Alexandria database"}, "ground_state": {"method": "r²SCAN+U+rVV10", "program": "dft", "energy_above_hull_meV_per_atom": 99, "band_gap_eV": 0.15, "magnetic_order": "antiferromagnetic", "kind_of_order_is_decided_in_this_method": false}, "notes_on_the_results": {"notes": ["The remaining notes are on the crystal's structure and ground state.", "The crystal's relaxation began in space group R-3 with 12 atoms in the primitive cell, and didn't keep that symmetry.", "The magnetic order is undecided, since the lowest states are too close to rank with confidence."]}, "run_times": {"this_property": ["HSE06 single point with band energies, 3 runs (24 atoms, 18 k-points, spin-polarised): from 99 s (bands at 8 k-points) to 2.6 min (bands at 14 k-points) on 32 vCPUs (Intel Xeon), summing to 6.2 min.", "PBEsol+U single point, 2 runs (24 atoms, 6 k-points, spin-polarised): 14 to 15 s each on 4 vCPUs (Intel Xeon).", "PBEsol+U search for the lowest filling of the orbitals (24 atoms, 6 k-points, spin-polarised, light settings): 2.1 min on 4 vCPUs (Intel Xeon).", "Together these used 3.5 vCPU-hours."]}}